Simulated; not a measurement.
{"formula": "YPd2Bi", "space_group": "Fm-3m", "property": "phonon-limited electrical resistivity", "method": {"name": "An attempt at harmonic phonons and their coupling to the electrons by linear response in PBEsol, with spin–orbit coupling", "program": "dft", "known_error": "In our tests on 16 heavy metals it gave 0.6 to 1.3 times the measured resistivities, and typically 0.85 times."}, "notes": ["The second relaxation has no spin–orbit coupling.", "It's in PBEsol since we don't run r²SCAN's linear response with spin–orbit coupling."], "values": {"resistivity_300K_microohm_cm": null}, "structure": {"cell": {"a": 6.893}, "sites": [["Y", "4a", 0, 0, 0], ["Pd", "8c", 0.25, 0.25, 0.25], ["Bi", "4b", 0.5, 0.5, 0.5]], "relaxed_in": "r²SCAN", "starting_structure": "a calculated one from the Materials Project"}, "ground_state": {"method": "r²SCAN", "program": "dft", "energy_above_hull_meV_per_atom": 107, "magnetic_order": "none"}, "notes_on_the_results": {"notes": ["No value is given. In PBEsol it has an imaginary harmonic phonon, of 3.8i meV at q = (1, 0, 0) in the reciprocal axes of the cell that is given. The crystal may distort, or be held by its atoms' own motion, or the functional may be wrong. A mode this small can also come from too few k-points. Over the two modes of that frequency, Pd has 83% of the atoms' mean square displacement. Of the mean square motion between Pd and its nearest neighbours (Y and Bi), 9% is along the bonds and the rest across them. For the linear response, the crystal was first relaxed again in PBEsol, where its volume is 2.6% smaller."]}, "run_times": {"this_property": ["PBEsol single point (4 atoms, 5×5×5 k-mesh): 5 s on 4 vCPUs (Intel Xeon).", "PBEsol relaxation, 2 runs (4 atoms): 9 s (8×8×8 k-mesh, 5 steps) and 13 s (14×14×14 k-mesh, 4 steps) on 4 vCPUs (Intel Xeon).", "PBEsol+SOC DFPT electron–phonon coupling with its ground state, Boltzmann resistivity and Eliashberg equations, stopped early after an imaginary phonon (4 atoms, 432 k-points, 16-point q-mesh): 92 s on 60 vCPUs (Intel Xeon).", "Together these used 94 vCPU-minutes."]}}